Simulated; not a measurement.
{"formula": "Sr2Cu3AgSb4", "space_group": "P-4m2", "property": "relaxed structure and formation energy", "method": {"name": "r²SCAN", "program": "dft", "known_error": "On compounds other than oxides and halides in our tests, it missed measured formation enthalpies by 0.06 eV per atom and volumes by 1.6% on average. Its competing phases and elements may have used any of our builds. Put on one zero, their energies agreed within 0.13 meV per atom in nine of ten, but about one magnetic run in fifty ended in another state."}, "notes": ["A learned potential took the relaxation's first steps, and DFT finished it. No distortion of lower symmetry was looked for, except any that an order of spins or orbitals brings, so the crystal may be unstable against one.", "The values with spin–orbit coupling rest on a further run, with no atom moved. All the others leave it out.", "The hull is built from a list of measured and predicted phases of these elements, in the same method. Most of those were relaxed by a learned potential and then loosely by DFT, which in a few left the potential's cell as it was.", "In our tests the cohesive energies of 22 transition metals missed by 0.4 eV per atom on average, and a compound carries its elements' errors in proportion.", "The states at the Fermi level are averaged over about 0.1 eV.", "A label such as Cu1 counts that element's sites, in the structure's order.", "The formation energy is relative to fcc Sr (ferromagnetic in r²SCAN, unlike the real metal; the moments lower that metal by about 8 meV per Sr atom), fcc Cu, fcc Ag and rhombohedral Sb.", "Our list of phases has no other structure of this formula, so none was compared."], "values": {"formation_energy_eV_per_atom": -0.499, "energy_above_hull_meV_per_atom": 16, "cohesive_energy_eV_per_atom": 3.33, "band_gap_eV": 0.0, "states_at_fermi_level_per_eV_per_atom": 0.32, "unenhanced_sommerfeld_coefficient_mJ_per_K2_per_mol_of_atoms": 0.75, "density_g_per_cm3": 6.84, "volume_Å3_per_atom": 23.31, "magnetic_order": "none", "formation_energy_with_spin_orbit_eV_per_atom": -0.498, "band_gap_with_spin_orbit_eV": 0.0, "states_at_fermi_level_with_spin_orbit_per_eV_per_atom": 0.32, "dimensions_of_bonding": 3, "is_polar": false, "nearest_neighbours_Å": {"Cu–Sb": 2.56, "Ag–Sb": 2.77, "Sr–Sb": 3.45}, "neighbours": {"Sr": "8 Sb (4 at 3.45 and 4 at 3.65 Å), 6 Cu (2 at 3.53 and 4 at 3.55 Å) and 2 Ag at 3.53 Å [1 more Sb at 4.22 Å]", "Cu1": "4 Sb at 2.77 Å, 4 Ag at 3.25 Å and 4 Sr at 3.53 Å", "Cu2": "5 Sb (1 at 2.56 and 4 at 2.70 Å) and 4 Sr at 3.55 Å", "Ag": "4 Sb at 2.77 Å, 4 Cu at 3.25 Å and 4 Sr at 3.53 Å", "Sb1 and Sb2": "4 Cu at 2.70 Å, 4 Sb at 3.25 Å and 4 Sr at 3.65 Å [distorted cuboctahedron]", "Sb3": "3 Cu (1 at 2.56 and 2 at 2.77 Å), 2 Ag at 2.77 Å and 4 Sr at 3.45 Å"}, "lowest_mixture_of_other_formulas": [{"formula": "SrCu2Sb2", "space_group": "P4/nmm", "share_of_atoms": 0.5, "formation_energy_eV_per_atom": -0.503, "structure_is_from": "the Materials Project"}, {"formula": "SrAgSb", "space_group": "P6_3/mmc", "share_of_atoms": 0.3, "formation_energy_eV_per_atom": -0.879, "structure_is_by_analogy": true}, {"formula": "Cu", "share_of_atoms": 0.1}, {"formula": "Sb", "share_of_atoms": 0.1}], "energy_above_that_mixture_meV_per_atom": 16}, "structure": {"cell": {"a": 4.599, "c": 11.02}, "sites": [["Sr", "2g", 0, 0.5, 0.2432], ["Cu", "1a", 0, 0, 0], ["Cu", "2g", 0, 0.5, 0.6281], ["Ag", "1b", 0.5, 0.5, 0], ["Sb", "1c", 0.5, 0.5, 0.5], ["Sb", "1d", 0, 0, 0.5], ["Sb", "2g", 0, 0.5, 0.8605]], "relaxed_in": "r²SCAN", "before_relaxation": {"source": "a calculated one from the Alexandria database", "space_group": "P-4m2", "cell": {"a": 4.649, "c": 11.041}, "sites": [["Sr", "2g", 0, 0.5, 0.2427], ["Cu", "1a", 0, 0, 0], ["Cu", "2g", 0, 0.5, 0.6281], ["Ag", "1b", 0.5, 0.5, 0], ["Sb", "1c", 0.5, 0.5, 0.5], ["Sb", "1d", 0, 0, 0.5], ["Sb", "2g", 0, 0.5, 0.8615]]}}, "notes_on_the_results": {"notes": ["No lower state came from starting with parallel spins."]}, "run_times": {"relaxation_and_ground_state": ["The learned potential PET-MAD, first guess at the structure, which DFT may not use (10 atoms): 13 s on 4 vCPUs (AMD EPYC).", "r²SCAN single point, 5 runs (10 atoms): from 12 s (128 k-points, light settings) to 27 s (384 k-points) on 4 vCPUs (AMD EPYC), summing to 99 s.", "r²SCAN relaxation (10 atoms, 192 k-points, 4 steps): 12 s on 16 vCPUs (AMD EPYC).", "r²SCAN single point with band energies (10 atoms, 196 k-points, bands at 111 k-points): 16 s on 16 vCPUs (AMD EPYC).", "r²SCAN single point with density of states (10 atoms, 147 k-points, 1,176-point k-mesh for the density of states): 14 s on 16 vCPUs (AMD EPYC).", "r²SCAN+SOC single point with density of states (10 atoms, 147 k-points, 1,176-point k-mesh for the density of states): 63 s on 16 vCPUs (AMD EPYC).", "Together these used 35 vCPU-minutes."]}}